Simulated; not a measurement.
{"formula": "EuCo2P2", "space_group": "I4/mmm", "property": "magnetic ground state among collinear orders", "method": {"name": "r²SCAN", "program": "dft", "known_error": "On metals of V to Ni other than oxides and halides in our tests, it told rightly whether a magnet has a net moment or is an antiferromagnet in 82 of 96, made strong magnets' net moments 14% too large on average, and gave moments to 13 of 22 that have no magnetic order. Its competing phases and elements may have used one too. Put on one zero, their energies agreed within 0.13 meV per atom in nine of ten, but about one magnetic run in fifty ended in another state."}, "notes": ["The moments are spins alone, and a site's is that within a sphere whose radius is about 0.4 of its atom's shortest bond.", "The polarisation is averaged over about 0.1 eV.", "Moments that are too large can reverse the polarisation's sign, as they do in iron.", "Eu's filled 4f levels lie too high, and can add states of one spin at the Fermi level, so the polarisation may be far too large.", "r²SCAN puts Eu's filled 4f levels too high, which narrows the gap of a compound of divalent Eu or closes it, and its volume can be 5% too small.", "In our tests r²SCAN made most magnetic metals' net moments too large, a few by over half. A weak moment can be several times too large, and even a large one may not be real."], "caution": "Some of these results are doubtful; see the notes after them.", "structure": {"cell": {"a": 3.778, "c": 10.804}, "sites": [["Eu", "2a", 0, 0, 0], ["Co", "4d", 0, 0.5, 0.25], ["P", "4e", 0, 0, 0.3531]], "relaxed_in": "r²SCAN", "starting_structure": "a calculated one from the Materials Project"}, "values": {"magnetic_order": "ferromagnetic", "kind_of_order_is_decided_in_this_method": false, "net_moment_μB_per_formula_unit": 8.15, "magnetisation_T": 1.23, "site_moments_μB": {"Eu": 6.73, "Co": 0.64}, "spin_polarisation_at_fermi_level_percent": 37, "list_of_orders": [{"order": "parallel spins", "energy_meV_per_magnetic_atom": 0}, {"order": "spins opposed in none of the Co–Co pairs at 2.67 Å, all at 5.40 Å, all of the Eu–Eu pairs at 6.03 Å and half of the Co–Eu pairs at 3.30 Å", "energy_meV_per_magnetic_atom": 5.3}, {"order": "Co opposed to Eu (spins opposed in none of the Co–Co pairs at 2.67 Å, none at 5.40 Å, none of the Eu–Eu pairs at 6.03 Å and all of the Co–Eu pairs at 3.30 Å)", "energy_meV_per_magnetic_atom": 10.9}]}, "measured": ["The measured magnetic order of its Eu atoms is antiferromagnetic, helical, k = (0, 0, 0.852), at 15 K, by neutron diffraction, on a single crystal (quoted by Sangeetha et al., arXiv:1607.00247, 2016).", "The measured ordered moment of its Eu atoms is 6.9 ± 0.1 μB, at 15 K, by neutron diffraction, on a single crystal (quoted by Sangeetha et al., arXiv:1607.00247, 2016).", "A real order can be non-collinear, or repeat over a longer distance than any of the few arrangements that are calculated.", "An ordered moment that is measured by neutrons includes the orbital part, and in an antiferromagnet is lowered by zero-point fluctuations of the spins, while a calculated one is the spin within a sphere.", "Measured: ordered moment 6.9 μB (ThCr2Si2-type tetragonal, single crystal, for Eu, 15 K, single-crystal neutron diffraction)."], "ground_state": {"method": "r²SCAN", "program": "dft", "energy_above_hull_meV_per_atom": 0}, "notes_on_the_results": {"notes": ["By their coarse meshes of k-points, the list's energies can be several meV off.", "Learned potentials relaxed some other structures of this formula and put them higher, and DFT didn't calculate them, so one may still be lower.", "The magnetic order is undecided, since the lowest states are too close to rank with confidence. One of them has a net moment of 1.2 μB per formula unit, and the values are for another.", "This is the lowest state found from ten collinear starts. The list's distances and energies, per Eu or Co atom, are from rougher runs with fewer k-points, on the structure relaxed from parallel spins. With the two compared states relaxed and with the full k-points, the best other state (spins opposed in none of the Co–Co pairs at 2.67 Å, none at 5.40 Å, all of Eu–Eu at 6.03 Å and half of Co–Eu at 3.30 Å) lies 3.0 meV per Eu or Co atom higher. The list leaves out further states, from +32 up."]}}